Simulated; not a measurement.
{"formula": "Ba(AsF6)(BF4)", "space_group": "Pnma", "property": "Bader charges", "method": {"name": "r²SCAN, with Bader's analysis of the density", "program": "our DFT code", "known_error": "In our tests on over 100 crystals, our DFT code's and VASP's mean charges of an element differed by 0.01 e in the median, and by about 0.3 e at most, in perchlorates, where our DFT code's match a calculation with all the electrons."}, "notes": ["Sites are numbered by element in the order of the structure's list, and are given only where an element's atoms differ by 0.05 e or more.", "A Bader charge is not an oxidation state: in a salt it's usually smaller, and in an alloy it also counts how the atoms share the space.", "Our own script averages the atoms' charges, and gives any maximum of the density on a bond between two like atoms of a non-metal or metalloid to those atoms.", "The remaining notes are on the crystal's structure and ground state.", "The gap of a halide in r²SCAN is typically 25 to 35% too narrow, by our tests."], "structure": {"cell": {"a": 10.519, "b": 6.346, "c": 11.949}, "sites": [["Ba", "4c", 0.2372, 0.25, 0.1105], ["B", "4c", 0.3602, 0.25, 0.4281], ["As", "4c", 0.4818, 0.25, 0.8009], ["F", "4c", 0.0773, 0.25, 0.815], ["F", "4c", 0.3245, 0.25, 0.3153], ["F", "4c", 0.3864, 0.25, 0.9202], ["F", "4c", 0.4927, 0.25, 0.4353], ["F", "8d", 0.0757, 0.0552, 0.6368], ["F", "8d", 0.115, 0.5555, 0.2427], ["F", "8d", 0.1888, 0.571, 0.9807]], "relaxed_in": "r²SCAN", "starting_structure": "a calculated one from the Materials Project"}, "values": {"mean_charges_e": {"Ba": 1.83, "B": 2.53, "As": 3.28, "F": -0.76}, "charges_of_unlike_sites_e": {"F1": -0.67, "F2": -0.86, "F3": -0.7, "F4": -0.86, "F5": -0.71, "F6": -0.71, "F7": -0.86}, "mean_basin_volumes_Å3": {"Ba": 23.9, "B": 1.0, "As": 5.0, "F": 15.9}}, "ground_state": {"method": "r²SCAN", "program": "our DFT code", "energy_above_hull_meV_per_atom": 0, "magnetic_order": "none"}, "notes_on_the_results": {"notes": ["The basins leave out 5% of the cell, where the density is under 0.001 electrons per bohr³."]}, "run_times": {"this_property": ["Our DFT code, r²SCAN single point with Bader charges (52 atoms, 54 k-points): 34 s on 16 vCPUs (AMD EPYC)."]}}